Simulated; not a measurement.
{"formula": "Y3SbSe2", "space_group": "P-3m1", "property": "band gap", "method": {"name": "HSE06, without phonons or spin–orbit coupling, but for the values that name the coupling", "program": "dft", "known_error": "In our tests HSE06 closed several narrow gaps, of up to 0.3 eV, and an optical one of 0.75 eV. A zero can also be false where the real crystal has a lower symmetry."}, "notes": ["The calculation keeps the crystal's symmetry, so it could miss a gap that needs orbitals or charges to order, or atoms to pair."], "values": {"band_gap_eV": 0.0, "band_gap_with_spin_orbit_eV": 0.0}, "structure": {"cell": {"a": 4.176, "c": 10.143}, "sites": [["Y", "1a", 0, 0, 0], ["Y", "2d", "1/3", "2/3", 0.3203], ["Sb", "1b", 0, 0, 0.5], ["Se", "2d", "1/3", "2/3", 0.8411]], "relaxed_in": "r²SCAN+rVV10", "starting_structure": "a calculated one from the Open Quantum Materials Database"}, "ground_state": {"method": "r²SCAN+rVV10", "program": "dft", "energy_above_hull_meV_per_atom": 11, "band_gap_eV": 0.0, "band_gap_with_spin_orbit_eV": 0.0, "magnetic_order": "none"}, "notes_on_the_results": {"notes": ["When HSE06 is made self-consistent with spin–orbit coupling, there is still no gap."]}, "run_times": {"this_property": ["HSE06 single point with band energies (6 atoms, 144 k-points, bands at 6 k-points): 26 s on 16 vCPUs (AMD EPYC).", "r²SCAN+SOC single point with band energies (6 atoms, 243 k-points, with a search for the band edges over many further k-points): 11 s on 16 vCPUs (AMD EPYC).", "HSE06+SOC single point with band energies (6 atoms, 144 k-points, bands at 2 k-points): 3.8 min on 16 vCPUs (AMD EPYC).", "r²SCAN single point, 2 runs (6 atoms): 4 s (72 k-points) and 11 s (576 k-points) on 4 vCPUs (AMD EPYC).", "r²SCAN single point with band energies (6 atoms, 400 k-points, bands at 192 k-points): 16 s on 4 vCPUs (AMD EPYC).", "Together these used 73 vCPU-minutes."]}}